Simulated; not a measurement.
{"material": "amorphous Si₀.₇Ho₀.₃O₁.₈₅ on GaN", "family": "amorphous insulators on GaN and silicon carbide", "design": {"channel": "GaN", "host": "Si", "guest": "Ho", "share": 0.3, "nitrogen": 0}, "what": "one periodic stack of amorphous Si₀.₇Ho₀.₃O₁.₈₅ and GaN(0001), with two interfaces", "formula": "Ga120Ho12H18N120O83Si28", "method": "Quenched from the melt with the learned potential PET-MAD, and partly relaxed in r²SCAN (our DFT code) with the channel's inner planes held. The barriers use this stack's line-up, HSE06 edges for the channel, and dielectric-dependent PBE0 edges for the vibrating glass. The channel is two mirrored halves, whose backs are capped with hydrogen and face each other across a gap.", "check_against_measurements": {"summary": "Barriers for holes were compared with 18 photoemission values from three groups, mostly of simple oxides on GaN. A change of insulator within one group's values was 0.63 eV off, against 1.03 eV for predicting no change, but among the metal oxides alone it was hardly better than predicting no change. Barriers for electrons failed the same check (1.6 eV off, no better than no change), and oxynitrides, the interface's own dipole and the other properties are unchecked.", "properties": {"barrier for holes": {"bar": "missed, with an error in a change of 0.63 eV, where 0.5 was allowed and predicting no change gives 1.03", "least_change_taken_as_resolved": "0.65 eV"}}, "failed": {"barrier for electrons": "an error in a change of 1.63 eV, against a bar of 0.50 and 1.60 for predicting no change"}}, "known_limit": "Against 12 measured cases on GaN and SiC, ten of this method's conduction edges were within about 0.8 eV, as often high as low. MgO's was about 3 eV too low, and that of an oxide of Al and Ti 1.5 eV too high. So a change in the barrier for electrons between insulators was no better than predicting none. Where our DFT code holds a lanthanide's 4f shell in the core, it uses pslibrary's PAW files with an added f projector. That projector was set by agreement with VASP, so a repeat in VASP isn't wholly independent.", "caveats": ["The learned potential treated Ho as Y. DFT has Ho with its 4f shell in the core, so the edges leave out any 4f levels.", "By our own rule, a cell is partly crystallised if its cations' strongest Bragg peak is over half a perfect crystal's. Glassy ones have 0.15 to 0.4 of it, and some lie between.", "The hybrid's gaps of these glasses can miss those of real films by about 2 eV either way. Silica's is 9.9 eV against a measured 8.9 (Afanas'ev and Stesmans, 2000), and MgO's barriers on GaN are 2.3 eV for holes and 0.1 for electrons, against a measured 1.2 and 2.8 (Supardan and colleagues, 2019)."], "against_photoemission": "This very pair wasn't compared. In the check's SiO₂ on GaN, the barrier for holes is within 0.1 eV of the median of 2 series of measurements (whose values span 1.2 eV). This design may miss by another amount.", "quench_ps": 13.8, "partly_crystallised": false, "strongest_bragg_peak_of_the_cations": 0.349, "barriers_ev": {"electrons": 2.998, "holes": 1.876}, "r2scan_gap_at_one_k_point_ev": 2.315, "largest_force_left_ev_angstrom": 0.076, "structure_from_learned_potential": {"lattice_angstrom": [[9.567, 5.524, 0.0], [-9.567, 5.524, 0.0], [0.0, 0.0, 46.42]], "sites_fractional": [["Ga", 0.0016, 0.4928, 0.6071], ["Ga", 0.1723, 0.834, 0.6043], ["Ga", 0.991, 0.992, 0.6041], ["Ga", 0.1642, 0.3257, 0.6029], ["Ga", 0.3368, 0.6675, 0.6053], ["Ga", 0.3351, 0.1686, 0.605], ["Ga", 0.5082, 0.516, 0.603], ["Ga", 0.6543, 0.8103, 0.6042], ["Ga", 0.5048, 0.0019, 0.6013], ["Ga", 0.6713, 0.3337, 0.6053], ["Ga", 0.8357, 0.6608, 0.6031], ["Ga", 0.8339, 0.1626, 0.6048], ["N", 0.1671, 0.6635, 0.5918], ["N", 0.3356, 0.0024, 0.5902], ["N", 0.163, 0.1574, 0.5907], ["N", 0.3304, 0.4978, 0.5908], ["N", 0.4998, 0.8307, 0.5899], ["N", 0.5035, 0.3402, 0.5925], ["N", 0.6787, 0.6657, 0.587], ["N", 0.8222, 0.9888, 0.591], ["N", 0.6692, 0.1692, 0.5903], ["N", 0.839, 0.4956, 0.5907], ["N", 0.0038, 0.8298, 0.5915], ["N", 0.0011, 0.3301, 0.5904], ["Ga", 0.1662, 0.6655, 0.5493], ["Ga", 0.333, 0.0003, 0.5483], ["Ga", 0.1661, 0.165, 0.5485], ["Ga", 0.3326, 0.5001, 0.5485], ["Ga", 0.5001, 0.8323, 0.5481], ["Ga", 0.5011, 0.3346, 0.5493], ["Ga", 0.6684, 0.6671, 0.5467], ["Ga", 0.8313, 0.9984, 0.549], ["Ga", 0.6678, 0.1679, 0.5483], ["Ga", 0.8345, 0.4992, 0.5488], ["Ga", 0.0005, 0.8327, 0.5488], ["Ga", 1.0, 0.3336, 0.5487], ["N", 0.0, 0.5, 0.5347], ["N", 0.1667, 0.8333, 0.5347], ["N", 0.0, 0.0, 0.5347], ["N", 0.1667, 0.3333, 0.5347], ["N", 0.3333, 0.6667, 0.5347], ["N", 0.3333, 0.1667, 0.5347], ["N", 0.5, 0.5, 0.5347], ["N", 0.6667, 0.8333, 0.5347], ["N", 0.5, 0.0, 0.5347], ["N", 0.6667, 0.3333, 0.5347], ["N", 0.8333, 0.6667, 0.5347], ["N", 0.8333, 0.1667, 0.5347], ["Ga", 0.0, 0.5, 0.4925], ["Ga", 0.1667, 0.8333, 0.4925], ["Ga", 0.0, 0.0, 0.4925], ["Ga", 0.1667, 0.3333, 0.4925], ["Ga", 0.3333, 0.6667, 0.4925], ["Ga", 0.3333, 0.1667, 0.4925], ["Ga", 0.5, 0.5, 0.4925], ["Ga", 0.6667, 0.8333, 0.4925], ["Ga", 0.5, 0.0, 0.4925], ["Ga", 0.6667, 0.3333, 0.4925], ["Ga", 0.8333, 0.6667, 0.4925], ["Ga", 0.8333, 0.1667, 0.4925], ["N", 0.1667, 0.6667, 0.4787], ["N", 0.3333, 1.0, 0.4787], ["N", 0.1667, 0.1667, 0.4787], ["N", 0.3333, 0.5, 0.4787], ["N", 0.5, 0.8333, 0.4787], ["N", 0.5, 0.3333, 0.4787], ["N", 0.6667, 0.6667, 0.4787], ["N", 0.8333, 1.0, 0.4787], ["N", 0.6667, 0.1667, 0.4787], ["N", 0.8333, 0.5, 0.4787], ["N", 0.0, 0.8333, 0.4787], ["N", 1.0, 0.3333, 0.4787], ["Ga", 0.1667, 0.6667, 0.4366], ["Ga", 0.3333, 1.0, 0.4366], ["Ga", 0.1667, 0.1667, 0.4366], ["Ga", 0.3333, 0.5, 0.4366], ["Ga", 0.5, 0.8333, 0.4366], ["Ga", 0.5, 0.3333, 0.4366], ["Ga", 0.6667, 0.6667, 0.4366], ["Ga", 0.8333, 1.0, 0.4366], ["Ga", 0.6667, 0.1667, 0.4366], ["Ga", 0.8333, 0.5, 0.4366], ["Ga", 0.0, 0.8333, 0.4366], ["Ga", 1.0, 0.3333, 0.4366], ["N", 0.0, 0.5, 0.4228], ["N", 0.1667, 0.8333, 0.4228], ["N", 0.0, 0.0, 0.4228], ["N", 0.1667, 0.3333, 0.4228], ["N", 0.3333, 0.6667, 0.4228], ["N", 0.3333, 0.1667, 0.4228], ["N", 0.5, 0.5, 0.4228], ["N", 0.6667, 0.8333, 0.4228], ["N", 0.5, 0.0, 0.4228], ["N", 0.6667, 0.3333, 0.4228], ["N", 0.8333, 0.6667, 0.4228], ["N", 0.8333, 0.1667, 0.4228], ["Ga", 0.0, 0.5, 0.3806], ["Ga", 0.1667, 0.8333, 0.3806], ["Ga", 0.0, 0.0, 0.3806], ["Ga", 0.1667, 0.3333, 0.3806], ["Ga", 0.3333, 0.6667, 0.3806], ["Ga", 0.3333, 0.1667, 0.3806], ["Ga", 0.5, 0.5, 0.3806], ["Ga", 0.6667, 0.8333, 0.3806], ["Ga", 0.5, 0.0, 0.3806], ["Ga", 0.6667, 0.3333, 0.3806], ["Ga", 0.8333, 0.6667, 0.3806], ["Ga", 0.8333, 0.1667, 0.3806], ["N", 0.1667, 0.6667, 0.3668], ["N", 0.3333, 1.0, 0.3668], ["N", 0.1667, 0.1667, 0.3668], ["N", 0.3333, 0.5, 0.3668], ["N", 0.5, 0.8333, 0.3668], ["N", 0.5, 0.3333, 0.3668], ["N", 0.6667, 0.6667, 0.3668], ["N", 0.8333, 1.0, 0.3668], ["N", 0.6667, 0.1667, 0.3668], ["N", 0.8333, 0.5, 0.3668], ["N", 0.0, 0.8333, 0.3668], ["N", 1.0, 0.3333, 0.3668], ["H", 0.3333, 1.0, 0.3449], ["H", 0.1667, 0.1667, 0.3449], ["H", 0.3333, 0.5, 0.3449], ["H", 0.5, 0.8333, 0.3449], ["H", 0.6667, 0.6667, 0.3449], ["H", 0.6667, 0.1667, 0.3449], ["H", 0.8333, 0.5, 0.3449], ["H", 0.0, 0.8333, 0.3449], ["H", 1.0, 0.3333, 0.3449], ["Ga", 0.0029, 0.5044, 0.9967], ["Ga", 0.1682, 0.8419, 0.9998], ["Ga", 0.0014, 0.0045, 0.0036], ["Ga", 0.1695, 0.3356, 1.0], ["Ga", 0.3319, 0.6686, 0.001], ["Ga", 0.3377, 0.1725, 0.0012], ["Ga", 0.5035, 0.5049, 0.0028], ["Ga", 0.6661, 0.8371, 0.9981], ["Ga", 0.5002, 0.9945, 0.0005], ["Ga", 0.673, 0.3411, 0.0013], ["Ga", 0.8398, 0.6719, 0.9996], ["Ga", 0.8291, 0.1719, 0.9988], ["N", 0.1672, 0.6734, 0.0127], ["N", 0.3369, 0.0047, 0.0134], ["N", 0.17, 0.1699, 0.0149], ["N", 0.3327, 0.5041, 0.0147], ["N", 0.5005, 0.8299, 0.0147], ["N", 0.5049, 0.3364, 0.0152], ["N", 0.6727, 0.6745, 0.0128], ["N", 0.8308, 0.005, 0.0129], ["N", 0.6629, 0.1658, 0.0138], ["N", 0.8426, 0.5088, 0.0144], ["N", 0.0033, 0.8384, 0.0155], ["N", 0.0001, 0.3356, 0.012], ["Ga", 0.166, 0.6672, 0.0553], ["Ga", 0.3337, 0.0004, 0.0557], ["Ga", 0.1676, 0.1675, 0.0565], ["Ga", 0.3328, 0.5005, 0.0563], ["Ga", 0.5003, 0.8325, 0.0562], ["Ga", 0.501, 0.3333, 0.0566], ["Ga", 0.6686, 0.6688, 0.0555], ["Ga", 0.8319, 0.0006, 0.0555], ["Ga", 0.6662, 0.1664, 0.0557], ["Ga", 0.8357, 0.5019, 0.0558], ["Ga", 0.0005, 0.8332, 0.0566], ["Ga", 0.9998, 0.334, 0.0549], ["N", 0.0, 0.5, 0.0697], ["N", 0.1667, 0.8333, 0.0697], ["N", 0.0, 0.0, 0.0697], ["N", 0.1667, 0.3333, 0.0697], ["N", 0.3333, 0.6667, 0.0697], ["N", 0.3333, 0.1667, 0.0697], ["N", 0.5, 0.5, 0.0697], ["N", 0.6667, 0.8333, 0.0697], ["N", 0.5, 0.0, 0.0697], ["N", 0.6667, 0.3333, 0.0697], ["N", 0.8333, 0.6667, 0.0697], ["N", 0.8333, 0.1667, 0.0697], ["Ga", 0.0, 0.5, 0.1119], ["Ga", 0.1667, 0.8333, 0.1119], ["Ga", 0.0, 0.0, 0.1119], ["Ga", 0.1667, 0.3333, 0.1119], ["Ga", 0.3333, 0.6667, 0.1119], ["Ga", 0.3333, 0.1667, 0.1119], ["Ga", 0.5, 0.5, 0.1119], ["Ga", 0.6667, 0.8333, 0.1119], ["Ga", 0.5, 0.0, 0.1119], ["Ga", 0.6667, 0.3333, 0.1119], ["Ga", 0.8333, 0.6667, 0.1119], ["Ga", 0.8333, 0.1667, 0.1119], ["N", 0.1667, 0.6667, 0.1257], ["N", 0.3333, 1.0, 0.1257], ["N", 0.1667, 0.1667, 0.1257], ["N", 0.3333, 0.5, 0.1257], ["N", 0.5, 0.8333, 0.1257], ["N", 0.5, 0.3333, 0.1257], ["N", 0.6667, 0.6667, 0.1257], ["N", 0.8333, 1.0, 0.1257], ["N", 0.6667, 0.1667, 0.1257], ["N", 0.8333, 0.5, 0.1257], ["N", 0.0, 0.8333, 0.1257], ["N", 1.0, 0.3333, 0.1257], ["Ga", 0.1667, 0.6667, 0.1678], ["Ga", 0.3333, 1.0, 0.1678], ["Ga", 0.1667, 0.1667, 0.1678], ["Ga", 0.3333, 0.5, 0.1678], ["Ga", 0.5, 0.8333, 0.1678], ["Ga", 0.5, 0.3333, 0.1678], ["Ga", 0.6667, 0.6667, 0.1678], ["Ga", 0.8333, 1.0, 0.1678], ["Ga", 0.6667, 0.1667, 0.1678], ["Ga", 0.8333, 0.5, 0.1678], ["Ga", 0.0, 0.8333, 0.1678], ["Ga", 1.0, 0.3333, 0.1678], ["N", 0.0, 0.5, 0.1816], ["N", 0.1667, 0.8333, 0.1816], ["N", 0.0, 0.0, 0.1816], ["N", 0.1667, 0.3333, 0.1816], ["N", 0.3333, 0.6667, 0.1816], ["N", 0.3333, 0.1667, 0.1816], ["N", 0.5, 0.5, 0.1816], ["N", 0.6667, 0.8333, 0.1816], ["N", 0.5, 0.0, 0.1816], ["N", 0.6667, 0.3333, 0.1816], ["N", 0.8333, 0.6667, 0.1816], ["N", 0.8333, 0.1667, 0.1816], ["Ga", 0.0, 0.5, 0.2238], ["Ga", 0.1667, 0.8333, 0.2238], ["Ga", 0.0, 0.0, 0.2238], ["Ga", 0.1667, 0.3333, 0.2238], ["Ga", 0.3333, 0.6667, 0.2238], ["Ga", 0.3333, 0.1667, 0.2238], ["Ga", 0.5, 0.5, 0.2238], ["Ga", 0.6667, 0.8333, 0.2238], ["Ga", 0.5, 0.0, 0.2238], ["Ga", 0.6667, 0.3333, 0.2238], ["Ga", 0.8333, 0.6667, 0.2238], ["Ga", 0.8333, 0.1667, 0.2238], ["N", 0.1667, 0.6667, 0.2376], ["N", 0.3333, 1.0, 0.2376], ["N", 0.1667, 0.1667, 0.2376], ["N", 0.3333, 0.5, 0.2376], ["N", 0.5, 0.8333, 0.2376], ["N", 0.5, 0.3333, 0.2376], ["N", 0.6667, 0.6667, 0.2376], ["N", 0.8333, 1.0, 0.2376], ["N", 0.6667, 0.1667, 0.2376], ["N", 0.8333, 0.5, 0.2376], ["N", 0.0, 0.8333, 0.2376], ["N", 1.0, 0.3333, 0.2376], ["H", 0.3333, 1.0, 0.2596], ["H", 0.1667, 0.1667, 0.2596], ["H", 0.3333, 0.5, 0.2596], ["H", 0.5, 0.8333, 0.2596], ["H", 0.6667, 0.6667, 0.2596], ["H", 0.6667, 0.1667, 0.2596], ["H", 0.8333, 0.5, 0.2596], ["H", 0.0, 0.8333, 0.2596], ["H", 1.0, 0.3333, 0.2596], ["Si", 0.0136, 0.452, 0.6803], ["O", 0.1622, 0.0681, 0.8573], ["O", 0.9892, 0.8869, 0.9163], ["O", 0.7822, 0.5442, 0.6928], ["Si", 0.3585, 0.8592, 0.655], ["O", 0.092, 0.8211, 0.8468], ["O", 0.3251, 0.7573, 0.8608], ["O", 0.8038, 0.1714, 0.9581], ["O", 0.438, 0.5338, 0.873], ["O", 0.1652, 0.3058, 0.8479], ["O", 0.8566, 0.3579, 0.9163], ["Ho", 0.0289, 0.7428, 0.6819], ["O", 0.5938, 0.6463, 0.8318], ["O", 0.4957, 0.6787, 0.9211], ["Si", 0.3071, 0.8032, 0.8917], ["O", 0.2078, 0.3262, 0.9622], ["Ho", 0.7061, 0.6948, 0.7195], ["O", 0.2996, 0.3001, 0.688], ["Si", 0.148, 0.27, 0.6744], ["O", 0.1842, 0.7031, 0.9147], ["O", 0.2078, 0.8446, 0.6451], ["O", 0.1615, 0.6293, 0.7639], ["O", 0.7735, 0.1624, 0.8763], ["Ho", 0.0523, 0.979, 0.7302], ["O", 0.5946, 0.477, 0.736], ["Ho", 0.8848, 0.8269, 0.8763], ["O", 0.7504, 0.9596, 0.6805], ["O", 0.2048, 0.9713, 0.7005], ["O", 0.3668, 0.0206, 0.8342], ["O", 0.7444, 0.3751, 0.9653], ["Si", 0.7106, 0.4866, 0.6613], ["O", 0.353, 0.1723, 0.6442], ["Ho", 0.3845, 0.0382, 0.9341], ["O", 0.8635, 0.3352, 0.6935], ["Si", 0.9115, 0.2941, 0.8914], ["Si", 0.5562, 0.0428, 0.7543], ["O", 0.5346, 0.0511, 0.7888], ["O", 0.9419, 0.9441, 0.6416], ["O", 0.782, 0.306, 0.8263], ["Si", 0.0578, 0.2032, 0.7781], ["O", 0.6914, 0.6187, 0.7813], ["O", 0.5407, 0.6532, 0.6321], ["O", 0.3223, 0.6227, 0.8045], ["Si", 0.4899, 0.8051, 0.9418], ["O", 0.8645, 0.7791, 0.8236], ["O", 0.0424, 0.7462, 0.7909], ["Si", 0.167, 0.5341, 0.7899], ["O", 0.091, 0.1319, 0.806], ["O", 0.6589, 0.1627, 0.7321], ["O", 0.3947, 0.904, 0.6886], ["Si", 0.4125, 0.2631, 0.6725], ["O", 0.4462, 0.8739, 0.9131], ["Ho", 0.5717, 0.2348, 0.8178], ["O", 0.7169, 0.6204, 0.8795], ["O", 0.9803, 0.4151, 0.8669], ["Si", 0.0059, 0.8565, 0.9497], ["O", 0.463, 0.9361, 0.9627], ["Si", 0.0318, 0.6625, 0.76], ["Si", 0.8944, 0.969, 0.6726], ["Ho", 0.3458, 0.4494, 0.8241], ["O", 0.6148, 0.3402, 0.7772], ["O", 0.0346, 0.7679, 0.7355], ["O", 0.7645, 0.9247, 0.8918], ["O", 0.8045, 0.6265, 0.6424], ["Si", 0.1902, 0.5888, 0.9367], ["O", 0.9872, 0.9858, 0.9639], ["Si", 0.713, 0.7243, 0.8072], ["O", 0.9168, 0.0461, 0.8502], ["O", 0.6455, 0.8599, 0.9578], ["O", 0.8476, 0.1758, 0.6429], ["O", 0.5377, 0.4299, 0.6666], ["Si", 0.7449, 0.2709, 0.9415], ["O", 0.8321, 0.8897, 0.7471], ["Si", 0.9225, 0.439, 0.8364], ["O", 0.0306, 0.117, 0.6857], ["Si", 0.3556, 0.3452, 0.9513], ["O", 0.8937, 0.5153, 0.7589], ["O", 0.0658, 0.516, 0.959], ["O", 0.1313, 0.4, 0.6859], ["O", 0.4632, 0.1784, 0.6946], ["O", 0.3543, 0.1977, 0.96], ["Ho", 0.8696, 0.0396, 0.932], ["O", 0.6922, 0.345, 0.6459], ["Ho", 0.4039, 0.5639, 0.6705], ["O", 0.3411, 0.7077, 0.6465], ["O", 0.1208, 0.1707, 0.7506], ["Ho", 0.4447, 0.8577, 0.8216], ["O", 0.9883, 0.2184, 0.906], ["O", 0.8853, 0.7083, 0.9615], ["O", 0.6325, 0.9446, 0.8443], ["Si", 0.2346, 0.9709, 0.855], ["O", 0.5008, 0.9887, 0.6411], ["Si", 0.3896, 0.5285, 0.9069], ["O", 0.5256, 0.6707, 0.703], ["O", 0.3352, 0.6787, 0.9586], ["Ho", 0.7413, 0.3842, 0.7305], ["Si", 0.0836, 0.1448, 0.8411], ["O", 0.8841, 0.1195, 0.7758], ["O", 0.2338, 0.5052, 0.9138], ["Si", 0.5694, 0.4555, 0.7704], ["Si", 0.5835, 0.5416, 0.8599], ["O", 0.0098, 0.498, 0.6467], ["O", 0.3792, 0.381, 0.9171], ["O", 0.4252, 0.4152, 0.7855], ["O", 0.7061, 0.8587, 0.7963], ["O", 0.4003, 0.9937, 0.7397], ["Si", 0.7643, 0.0212, 0.8647], ["O", 0.4901, 0.4782, 0.9648], ["O", 0.8927, 0.5717, 0.8375], ["O", 0.1913, 0.314, 0.6414], ["O", 0.5292, 0.3935, 0.844], ["O", 0.054, 0.5064, 0.8146], ["Si", 0.3629, 0.0125, 0.7068], ["Si", 0.765, 0.959, 0.7674], ["O", 0.0773, 0.5965, 0.6977], ["O", 0.2795, 0.9419, 0.8878], ["O", 0.6206, 0.9361, 0.7531], ["O", 0.9053, 0.8511, 0.6932], ["Si", 0.9782, 0.7221, 0.8224], ["Ho", 0.7035, 0.1281, 0.6751], ["O", 0.5934, 0.1777, 0.9278], ["O", 0.1357, 0.3741, 0.7831], ["O", 0.1617, 0.8855, 0.9599]]}, "structure_after_r2scan": {"lattice_angstrom": [[9.567, 5.524, 0.0], [-9.567, 5.524, 0.0], [0.0, 0.0, 46.42]], "sites_fractional": [["Ga", 0.0007, 0.4924, 0.6074], ["Ga", 0.1707, 0.8328, 0.6044], ["Ga", 0.9907, 0.9914, 0.6045], ["Ga", 0.1636, 0.3257, 0.6032], ["Ga", 0.3359, 0.6662, 0.6057], ["Ga", 0.3342, 0.168, 0.6051], ["Ga", 0.5071, 0.5149, 0.603], ["Ga", 0.6548, 0.8106, 0.6045], ["Ga", 0.5035, 0.0007, 0.6015], ["Ga", 0.6704, 0.3332, 0.6054], ["Ga", 0.8344, 0.6598, 0.6034], ["Ga", 0.8338, 0.1635, 0.6044], ["N", 0.1668, 0.663, 0.592], ["N", 0.3346, 0.0015, 0.5904], ["N", 0.1623, 0.1572, 0.5909], ["N", 0.33, 0.4975, 0.5909], ["N", 0.4993, 0.8298, 0.5902], ["N", 0.5028, 0.3394, 0.5925], ["N", 0.6778, 0.6653, 0.5872], ["N", 0.8226, 0.9893, 0.5912], ["N", 0.6675, 0.1684, 0.5903], ["N", 0.838, 0.495, 0.5909], ["N", 0.0025, 0.8289, 0.5916], ["N", 0.0013, 0.3309, 0.5903], ["Ga", 0.1662, 0.6653, 0.5495], ["Ga", 0.3329, 0.0002, 0.5485], ["Ga", 0.1659, 0.165, 0.5487], ["Ga", 0.3325, 0.5001, 0.5486], ["Ga", 0.5, 0.8323, 0.5483], ["Ga", 0.501, 0.3346, 0.5494], ["Ga", 0.6686, 0.6672, 0.5468], ["Ga", 0.8313, 0.9983, 0.5491], ["Ga", 0.6675, 0.1678, 0.5484], ["Ga", 0.8344, 0.4992, 0.549], ["Ga", 0.0003, 0.8326, 0.549], ["Ga", 0.0002, 0.334, 0.5487], ["N", 0.0, 0.5, 0.5347], ["N", 0.1667, 0.8333, 0.5347], ["N", 0.0, 0.0, 0.5347], ["N", 0.1667, 0.3333, 0.5347], ["N", 0.3333, 0.6667, 0.5347], ["N", 0.3333, 0.1667, 0.5347], ["N", 0.5, 0.5, 0.5347], ["N", 0.6667, 0.8333, 0.5347], ["N", 0.5, 0.0, 0.5347], ["N", 0.6667, 0.3333, 0.5347], ["N", 0.8333, 0.6667, 0.5347], ["N", 0.8333, 0.1667, 0.5347], ["Ga", 0.0, 0.5, 0.4925], ["Ga", 0.1667, 0.8333, 0.4925], ["Ga", 0.0, 0.0, 0.4925], ["Ga", 0.1667, 0.3333, 0.4925], ["Ga", 0.3333, 0.6667, 0.4925], ["Ga", 0.3333, 0.1667, 0.4925], ["Ga", 0.5, 0.5, 0.4925], ["Ga", 0.6667, 0.8333, 0.4925], ["Ga", 0.5, 0.0, 0.4925], ["Ga", 0.6667, 0.3333, 0.4925], ["Ga", 0.8333, 0.6667, 0.4925], ["Ga", 0.8333, 0.1667, 0.4925], ["N", 0.1667, 0.6667, 0.4787], ["N", 0.3333, 1.0, 0.4787], ["N", 0.1667, 0.1667, 0.4787], ["N", 0.3333, 0.5, 0.4787], ["N", 0.5, 0.8333, 0.4787], ["N", 0.5, 0.3333, 0.4787], ["N", 0.6667, 0.6667, 0.4787], ["N", 0.8333, 1.0, 0.4787], ["N", 0.6667, 0.1667, 0.4787], ["N", 0.8333, 0.5, 0.4787], ["N", 0.0, 0.8333, 0.4787], ["N", 1.0, 0.3333, 0.4787], ["Ga", 0.1667, 0.6667, 0.4366], ["Ga", 0.3333, 1.0, 0.4366], ["Ga", 0.1667, 0.1667, 0.4366], ["Ga", 0.3333, 0.5, 0.4366], ["Ga", 0.5, 0.8333, 0.4366], ["Ga", 0.5, 0.3333, 0.4366], ["Ga", 0.6667, 0.6667, 0.4366], ["Ga", 0.8333, 1.0, 0.4366], ["Ga", 0.6667, 0.1667, 0.4366], ["Ga", 0.8333, 0.5, 0.4366], ["Ga", 0.0, 0.8333, 0.4366], ["Ga", 1.0, 0.3333, 0.4366], ["N", 0.0, 0.5, 0.4228], ["N", 0.1667, 0.8333, 0.4228], ["N", 0.0, 0.0, 0.4228], ["N", 0.1667, 0.3333, 0.4228], ["N", 0.3333, 0.6667, 0.4228], ["N", 0.3333, 0.1667, 0.4228], ["N", 0.5, 0.5, 0.4228], ["N", 0.6667, 0.8333, 0.4228], ["N", 0.5, 0.0, 0.4228], ["N", 0.6667, 0.3333, 0.4228], ["N", 0.8333, 0.6667, 0.4228], ["N", 0.8333, 0.1667, 0.4228], ["Ga", 0.0, 0.5, 0.3806], ["Ga", 0.1667, 0.8333, 0.3806], ["Ga", 0.0, 0.0, 0.3806], ["Ga", 0.1667, 0.3333, 0.3806], ["Ga", 0.3333, 0.6667, 0.3806], ["Ga", 0.3333, 0.1667, 0.3806], ["Ga", 0.5, 0.5, 0.3806], ["Ga", 0.6667, 0.8333, 0.3806], ["Ga", 0.5, 0.0, 0.3806], ["Ga", 0.6667, 0.3333, 0.3806], ["Ga", 0.8333, 0.6667, 0.3806], ["Ga", 0.8333, 0.1667, 0.3806], ["N", 0.1667, 0.6667, 0.3668], ["N", 0.3333, 1.0, 0.3668], ["N", 0.1667, 0.1667, 0.3668], ["N", 0.3333, 0.5, 0.3668], ["N", 0.5, 0.8333, 0.3668], ["N", 0.5, 0.3333, 0.3668], ["N", 0.6667, 0.6667, 0.3668], ["N", 0.8333, 1.0, 0.3668], ["N", 0.6667, 0.1667, 0.3668], ["N", 0.8333, 0.5, 0.3668], ["N", 0.0, 0.8333, 0.3668], ["N", 1.0, 0.3333, 0.3668], ["H", 0.3333, 1.0, 0.3449], ["H", 0.1667, 0.1667, 0.3449], ["H", 0.3333, 0.5, 0.3449], ["H", 0.5, 0.8333, 0.3449], ["H", 0.6667, 0.6667, 0.3449], ["H", 0.6667, 0.1667, 0.3449], ["H", 0.8333, 0.5, 0.3449], ["H", 0.0, 0.8333, 0.3449], ["H", 1.0, 0.3333, 0.3449], ["Ga", 0.9998, 0.5025, 0.9972], ["Ga", 0.1648, 0.8411, 0.9993], ["Ga", 0.9982, 0.0031, 0.0027], ["Ga", 0.1673, 0.3348, 0.9999], ["Ga", 0.3283, 0.667, 0.0009], ["Ga", 0.3353, 0.1721, 0.0007], ["Ga", 0.501, 0.5035, 0.0023], ["Ga", 0.6615, 0.8351, 0.9977], ["Ga", 0.4968, 0.9932, 0.0002], ["Ga", 0.6705, 0.3395, 0.0013], ["Ga", 0.8369, 0.6702, 0.9998], ["Ga", 0.8266, 0.1704, 0.9985], ["N", 0.1646, 0.6728, 0.0126], ["N", 0.3339, 0.0039, 0.013], ["N", 0.1672, 0.1682, 0.0145], ["N", 0.3308, 0.5035, 0.0146], ["N", 0.4973, 0.8289, 0.0145], ["N", 0.5026, 0.3354, 0.015], ["N", 0.6698, 0.6734, 0.0127], ["N", 0.8276, 0.003, 0.0125], ["N", 0.6606, 0.1643, 0.0137], ["N", 0.8395, 0.5069, 0.0144], ["N", 0.0009, 0.838, 0.0153], ["N", 0.9977, 0.3339, 0.0121], ["Ga", 0.1657, 0.6674, 0.0552], ["Ga", 0.3333, 0.0004, 0.0555], ["Ga", 0.1671, 0.1671, 0.0563], ["Ga", 0.3326, 0.5005, 0.0562], ["Ga", 0.4999, 0.8324, 0.0561], ["Ga", 0.5006, 0.3331, 0.0564], ["Ga", 0.668, 0.6686, 0.0554], ["Ga", 0.8315, 0.0004, 0.0553], ["Ga", 0.6658, 0.1661, 0.0557], ["Ga", 0.8352, 0.5016, 0.0559], ["Ga", 0.0003, 0.8334, 0.0564], ["Ga", 0.9995, 0.3335, 0.0549], ["N", 0.0, 0.5, 0.0697], ["N", 0.1667, 0.8333, 0.0697], ["N", 0.0, 0.0, 0.0697], ["N", 0.1667, 0.3333, 0.0697], ["N", 0.3333, 0.6667, 0.0697], ["N", 0.3333, 0.1667, 0.0697], ["N", 0.5, 0.5, 0.0697], ["N", 0.6667, 0.8333, 0.0697], ["N", 0.5, 0.0, 0.0697], ["N", 0.6667, 0.3333, 0.0697], ["N", 0.8333, 0.6667, 0.0697], ["N", 0.8333, 0.1667, 0.0697], ["Ga", 0.0, 0.5, 0.1119], ["Ga", 0.1667, 0.8333, 0.1119], ["Ga", 0.0, 0.0, 0.1119], ["Ga", 0.1667, 0.3333, 0.1119], ["Ga", 0.3333, 0.6667, 0.1119], ["Ga", 0.3333, 0.1667, 0.1119], ["Ga", 0.5, 0.5, 0.1119], ["Ga", 0.6667, 0.8333, 0.1119], ["Ga", 0.5, 0.0, 0.1119], ["Ga", 0.6667, 0.3333, 0.1119], ["Ga", 0.8333, 0.6667, 0.1119], ["Ga", 0.8333, 0.1667, 0.1119], ["N", 0.1667, 0.6667, 0.1257], ["N", 0.3333, 1.0, 0.1257], ["N", 0.1667, 0.1667, 0.1257], ["N", 0.3333, 0.5, 0.1257], ["N", 0.5, 0.8333, 0.1257], ["N", 0.5, 0.3333, 0.1257], ["N", 0.6667, 0.6667, 0.1257], ["N", 0.8333, 1.0, 0.1257], ["N", 0.6667, 0.1667, 0.1257], ["N", 0.8333, 0.5, 0.1257], ["N", 0.0, 0.8333, 0.1257], ["N", 1.0, 0.3333, 0.1257], ["Ga", 0.1667, 0.6667, 0.1678], ["Ga", 0.3333, 1.0, 0.1678], ["Ga", 0.1667, 0.1667, 0.1678], ["Ga", 0.3333, 0.5, 0.1678], ["Ga", 0.5, 0.8333, 0.1678], ["Ga", 0.5, 0.3333, 0.1678], ["Ga", 0.6667, 0.6667, 0.1678], ["Ga", 0.8333, 1.0, 0.1678], ["Ga", 0.6667, 0.1667, 0.1678], ["Ga", 0.8333, 0.5, 0.1678], ["Ga", 0.0, 0.8333, 0.1678], ["Ga", 1.0, 0.3333, 0.1678], ["N", 0.0, 0.5, 0.1816], ["N", 0.1667, 0.8333, 0.1816], ["N", 0.0, 0.0, 0.1816], ["N", 0.1667, 0.3333, 0.1816], ["N", 0.3333, 0.6667, 0.1816], ["N", 0.3333, 0.1667, 0.1816], ["N", 0.5, 0.5, 0.1816], ["N", 0.6667, 0.8333, 0.1816], ["N", 0.5, 0.0, 0.1816], ["N", 0.6667, 0.3333, 0.1816], ["N", 0.8333, 0.6667, 0.1816], ["N", 0.8333, 0.1667, 0.1816], ["Ga", 0.0, 0.5, 0.2238], ["Ga", 0.1667, 0.8333, 0.2238], ["Ga", 0.0, 0.0, 0.2238], ["Ga", 0.1667, 0.3333, 0.2238], ["Ga", 0.3333, 0.6667, 0.2238], ["Ga", 0.3333, 0.1667, 0.2238], ["Ga", 0.5, 0.5, 0.2238], ["Ga", 0.6667, 0.8333, 0.2238], ["Ga", 0.5, 0.0, 0.2238], ["Ga", 0.6667, 0.3333, 0.2238], ["Ga", 0.8333, 0.6667, 0.2238], ["Ga", 0.8333, 0.1667, 0.2238], ["N", 0.1667, 0.6667, 0.2376], ["N", 0.3333, 1.0, 0.2376], ["N", 0.1667, 0.1667, 0.2376], ["N", 0.3333, 0.5, 0.2376], ["N", 0.5, 0.8333, 0.2376], ["N", 0.5, 0.3333, 0.2376], ["N", 0.6667, 0.6667, 0.2376], ["N", 0.8333, 1.0, 0.2376], ["N", 0.6667, 0.1667, 0.2376], ["N", 0.8333, 0.5, 0.2376], ["N", 0.0, 0.8333, 0.2376], ["N", 1.0, 0.3333, 0.2376], ["H", 0.3333, 1.0, 0.2596], ["H", 0.1667, 0.1667, 0.2596], ["H", 0.3333, 0.5, 0.2596], ["H", 0.5, 0.8333, 0.2596], ["H", 0.6667, 0.6667, 0.2596], ["H", 0.6667, 0.1667, 0.2596], ["H", 0.8333, 0.5, 0.2596], ["H", 0.0, 0.8333, 0.2596], ["H", 1.0, 0.3333, 0.2596], ["Si", 0.0045, 0.4515, 0.6807], ["O", 0.1468, 0.0635, 0.8581], ["O", 0.9722, 0.8726, 0.9155], ["O", 0.7736, 0.5412, 0.6934], ["Si", 0.3544, 0.8566, 0.6553], ["O", 0.0674, 0.8147, 0.8477], ["O", 0.302, 0.7504, 0.8611], ["O", 0.7963, 0.1643, 0.9579], ["O", 0.4145, 0.5266, 0.8715], ["O", 0.1421, 0.2952, 0.8471], ["O", 0.8468, 0.3486, 0.9158], ["Ho", 0.0221, 0.7443, 0.6814], ["O", 0.5676, 0.6308, 0.8293], ["O", 0.4808, 0.6737, 0.92], ["Si", 0.2886, 0.7968, 0.8922], ["O", 0.2049, 0.3271, 0.962], ["Ho", 0.708, 0.6819, 0.7227], ["O", 0.2943, 0.3026, 0.6881], ["Si", 0.1412, 0.2716, 0.6748], ["O", 0.1683, 0.6955, 0.9154], ["O", 0.2029, 0.84, 0.6453], ["O", 0.1291, 0.6066, 0.7626], ["O", 0.7563, 0.1473, 0.8768], ["Ho", 0.0418, 0.9772, 0.7295], ["O", 0.571, 0.4572, 0.7346], ["Ho", 0.8627, 0.8107, 0.876], ["O", 0.7473, 0.9667, 0.6786], ["O", 0.1945, 0.9666, 0.7001], ["O", 0.3437, 0.0072, 0.8347], ["O", 0.7365, 0.3683, 0.965], ["Si", 0.7055, 0.4855, 0.6617], ["O", 0.3459, 0.1716, 0.6444], ["Ho", 0.3762, 0.0339, 0.9341], ["O", 0.8527, 0.334, 0.6937], ["Si", 0.897, 0.2807, 0.8908], ["Si", 0.5418, 0.0353, 0.7551], ["O", 0.5132, 0.0388, 0.7896], ["O", 0.9391, 0.9414, 0.6419], ["O", 0.7473, 0.2935, 0.8285], ["Si", 0.0438, 0.193, 0.7784], ["O", 0.6629, 0.6125, 0.7779], ["O", 0.5403, 0.6503, 0.6325], ["O", 0.2907, 0.6132, 0.8056], ["Si", 0.4774, 0.7993, 0.9413], ["O", 0.8389, 0.7585, 0.8225], ["O", 0.0319, 0.7365, 0.7922], ["Si", 0.1395, 0.5192, 0.7897], ["O", 0.0732, 0.1179, 0.8062], ["O", 0.648, 0.1586, 0.7342], ["O", 0.3859, 0.9008, 0.689], ["Si", 0.405, 0.2621, 0.6728], ["O", 0.4297, 0.8676, 0.9129], ["Ho", 0.5416, 0.2229, 0.8174], ["O", 0.6914, 0.6075, 0.8773], ["O", 0.9618, 0.3987, 0.8657], ["Si", 0.9968, 0.8506, 0.9489], ["O", 0.4534, 0.9314, 0.9625], ["Si", 0.0119, 0.6578, 0.76], ["Si", 0.8885, 0.967, 0.6726], ["Ho", 0.3194, 0.4377, 0.8223], ["O", 0.5958, 0.3325, 0.7777], ["O", 0.0242, 0.7703, 0.7362], ["O", 0.7477, 0.9109, 0.892], ["O", 0.804, 0.6254, 0.6429], ["Si", 0.1779, 0.5819, 0.9369], ["O", 0.9772, 0.9801, 0.963], ["Si", 0.6907, 0.7125, 0.8055], ["O", 0.8966, 0.0299, 0.8499], ["O", 0.6332, 0.8522, 0.9572], ["O", 0.8456, 0.1841, 0.6423], ["O", 0.5319, 0.4277, 0.6663], ["Si", 0.7368, 0.2637, 0.9413], ["O", 0.8241, 0.8869, 0.7474], ["Si", 0.8952, 0.4222, 0.8365], ["O", 0.0262, 0.1154, 0.6857], ["Si", 0.3515, 0.3447, 0.9507], ["O", 0.8624, 0.523, 0.7578], ["O", 0.0551, 0.5084, 0.9594], ["O", 0.1188, 0.3966, 0.687], ["O", 0.4534, 0.1757, 0.695], ["O", 0.3496, 0.1963, 0.9594], ["Ho", 0.855, 0.0282, 0.9315], ["O", 0.6872, 0.3437, 0.6462], ["Ho", 0.4123, 0.5674, 0.6711], ["O", 0.342, 0.7068, 0.6472], ["O", 0.1092, 0.1644, 0.7509], ["Ho", 0.4227, 0.8485, 0.8225], ["O", 0.9739, 0.205, 0.9054], ["O", 0.8793, 0.7032, 0.9616], ["O", 0.6102, 0.9268, 0.845], ["Si", 0.2133, 0.9619, 0.8558], ["O", 0.4961, 0.9878, 0.6415], ["Si", 0.3741, 0.5234, 0.9058], ["O", 0.5437, 0.6742, 0.7021], ["O", 0.3244, 0.6732, 0.9584], ["Ho", 0.7227, 0.3747, 0.7299], ["Si", 0.0637, 0.1335, 0.8411], ["O", 0.8707, 0.1149, 0.7758], ["O", 0.2183, 0.4977, 0.9136], ["Si", 0.5447, 0.4414, 0.7691], ["Si", 0.5566, 0.5291, 0.8581], ["O", 0.0051, 0.4986, 0.647], ["O", 0.3712, 0.3803, 0.9165], ["O", 0.401, 0.4016, 0.7843], ["O", 0.6947, 0.8539, 0.7963], ["O", 0.3879, 0.9888, 0.7398], ["Si", 0.7445, 0.0056, 0.8648], ["O", 0.4864, 0.4769, 0.9643], ["O", 0.8799, 0.563, 0.8389], ["O", 0.1842, 0.316, 0.6419], ["O", 0.4978, 0.3793, 0.8426], ["O", 0.0127, 0.4758, 0.8115], ["Si", 0.3528, 0.0088, 0.7069], ["Si", 0.753, 0.9538, 0.7674], ["O", 0.0652, 0.5965, 0.6979], ["O", 0.2606, 0.9351, 0.8887], ["O", 0.6074, 0.9298, 0.7536], ["O", 0.8943, 0.8478, 0.6936], ["Si", 0.959, 0.7106, 0.8229], ["Ho", 0.7, 0.1311, 0.6737], ["O", 0.5846, 0.1696, 0.9279], ["O", 0.1249, 0.3643, 0.784], ["O", 0.1544, 0.8838, 0.9594]]}, "definitions": "The barrier for holes is the channel's valence edge less the insulator's, and that for electrons is the insulator's conduction edge less the channel's. By our own rule, the glass's valence edge passes over one filled level for every 20 anions, which in oxides usually puts it 0.2 to 0.7 eV under the highest, and with nitrogen can put it further. Its conduction edge passes over up to as many empty levels that are spread over fewer than ten atoms.", "run_times": ["r²SCAN and HSE06 on the channel's crystal in our DFT code (4 atoms): 11 s on 16 vCPUs (Intel Xeon).", "melt, quench and vibrations of the glass with PET-MAD, 6 runs (114 atoms): 1,840 to 2,635 s each on 4 vCPUs (AMD EPYC).", "r²SCAN relaxation of the glass in our DFT code, 6 runs (114 atoms): 258 to 457 s each on 16 vCPUs (Intel Xeon).", "levels of the glass in our DFT code, once with HSE06 and twice with dielectric-dependent PBE0, 6 runs (114 atoms): 359 to 662 s each on 16 vCPUs (Intel Xeon).", "melt and quench of the insulator on the channel with PET-MAD, 10 runs (291 atoms): 705 to 2,566 s each on 16 vCPUs (AMD EPYC, Intel Xeon).", "r²SCAN relaxation of the stack in our DFT code, 10 runs (381 atoms): 443 to 1,013 s each on 16 vCPUs (Intel Xeon)."]}